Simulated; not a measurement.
{"formula": "Ca4Al6O12S", "space_group": "I-43m", "property": "large polarons", "method": {"name": "r²SCAN, by Fröhlich's model and Feynman's solution of it, from the band masses, the Born charges and the vibrations at Γ", "program": "dft", "known_error": "In our tests on six simple semiconductors and halides, the electrons' coupling lay within 20% of the value that follows from measurements in five (listed by Devreese, arXiv:cond-mat/0004497) and was half of it in CuCl (whose measured phonon we took from memory), and holes, edges of d or f bands and compounds of Pb, Bi or Po weren't tested."}, "notes": ["Masses are in electron masses, at the polar phonons' energy from each band edge, and α is the Fröhlich coupling. The model leaves out short-range forces, which can trap a carrier whatever its α.", "The remaining notes are on the crystal's structure and ground state.", "The gap in r²SCAN is typically 20 to 30% too narrow, by our tests."], "caution": "Some of these results are doubtful; see the notes after them.", "structure": {"cell": {"a": 9.023}, "sites": [["Ca", "8c", 0.1777, 0.1777, 0.1777], ["Al", "12d", 0.25, 0.5, 0], ["O", "24g", 0.1461, 0.1461, 0.4253], ["S", "2a", 0, 0, 0]], "relaxed_in": "r²SCAN", "starting_structure": "a calculated one from the Materials Project"}, "values": {"electron_frohlich_coupling": 2.79, "electron_polaron_binding_meV": 143, "electron_polaron_mass_m_e": 0.79, "hole_frohlich_coupling": 24.1, "hole_polaron_binding_meV": null, "hole_polaron_mass_m_e": null, "mean_longitudinal_polar_phonon_meV": 49}, "ground_state": {"method": "r²SCAN", "program": "dft", "energy_above_hull_meV_per_atom": 11, "magnetic_order": "none"}, "notes_on_the_results": {"notes": ["ε∞ is 2.67 and ε₀ is 7.10, and 1/ε∞ − 1/ε₀, as a mean over directions, is 0.233. The longitudinal polar modes that screen most lie between 14 and 113 meV. One mean stands for them only roughly.", "Electrons, at Γ: the conductivity mass is 0.44, and α uses ⟨√m⟩² = 0.44. Summed over the polar modes, α is 2.79, and with a mean phonon of 49 meV the length √(ħ/2mω) is 13.2 Å. The polaron is bound by 143 meV, and its mass is 0.79.", "Holes, at Γ: the conductivity mass is 38, and α uses ⟨√m⟩² = 33, over 3 bands. Summed over the polar modes, α is 24.15, and with a mean phonon of 49 meV the length √(ħ/2mω) is 1.5 Å. The polaron is bound by 3190 meV, and its mass is 250000. The bands' mixing, which is left out, would make the polaron heavier. By direction and band, the masses run from about 12 to 63 or more, so one mass stands for them only roughly. The polaron's binding and mass count as no value, since so strongly coupled a carrier may well trap itself and hop, which a large polaron's model doesn't describe."]}, "run_times": {"this_property": ["r²SCAN DFPT Γ-point phonons, permittivity and Born charges with their ground state (23 atoms, 3×3×3 k-mesh, 3×3×3 k-mesh for the density and further k-points of its own for the field's response): 42 s on 16 vCPUs (AMD EPYC).", "r²SCAN single point with band energies (23 atoms, 3×3×3 k-mesh, bands at 49 k-points): 13 s on 16 vCPUs (AMD EPYC).", "Together these used 15 vCPU-minutes."]}}